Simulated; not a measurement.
{"formula": "Sr2SnS4", "space_group": "Ama2", "property": "point defect", "of": {"defect": "La on Sr's site", "site": ["Sr", "4a", 0, 0, 0]}, "method": {"name": "r²SCAN+rVV10 supercell at one k-point, searched from several starting structures in PBEsol, corrected for its size, and set against HSE06's band edges", "program": "VASP 6.6.1, with our DFT code for the band edges and the permittivity, and pydefect 0.10.1 for the correction"}, "notes": ["Charges from +1 to −3 were calculated, in a supercell of 56 atoms whose images lie 12.3 Å apart. There, at one mean-value k-point, away from Γ, VASP relaxed 21 defect structures with PBEsol, and then, with r²SCAN+rVV10, the best at each charge that the defect held. A relaxation stops, often at its first step in the second functional, once it is predicted to gain under 4 meV more in the first or 8 meV in the second, and that gain is counted. One that runs out of steps may have up to 50 meV left. The size correction (after Kumagai and Oba) uses a static permittivity of 10.5 to 11.2 by axis. Of two sites it is on the one that is lowest at a charge of +1, by 0.27 eV in PBEsol. Its other charges were started only there, and on another site its levels may differ.", "This La has its usual valence at a charge of +1, so at −3 the last electrons may be trapped on the host's atoms beside it. Only the nearest neighbours are listed, so longer bonds may be left out. HSE06 often makes so wide a gap too narrow, by a few tenths of an eV or, in the widest, by over 2 eV, so levels may lie further from one edge or both than is given, and one just inside the true gap may be missed. The edges' error also passes into the formation energies of charged states, and of those with a shallow or localised carrier.", "The remaining notes are on the crystal's structure and ground state.", "The gap in r²SCAN+rVV10 is typically 20 to 30% too narrow, by our tests."], "caution": "Some of these results are doubtful; see the notes after them.", "structure": {"cell": {"a": 9.981, "b": 10.312, "c": 7.269}, "sites": [["Sr", "4a", 0, 0, 0], ["Sr", "4b", 0.25, 0.1912, 0.4607], ["Sn", "4b", 0.25, 0.2773, 0.9725], ["S", "4b", 0.25, 0.0701, 0.8145], ["S", "4b", 0.25, 0.4396, 0.7378], ["S", "8c", 0.0546, 0.2742, 0.1646]], "relaxed_in": "r²SCAN+rVV10", "starting_structure": "a measured one from the Crystallography Open Database"}, "values": {"host_band_gap_eV": 3.61, "stable_charges": [1, 0], "further_charges_may_be_stable": true, "transition_levels": [{"charges": "+1/0", "above_valence_band_eV": null, "below_conduction_band_eV": null}], "formation_energy_with_fermi_level_at_valence_band_top_eV": {"+1": -1.58, "0": null}, "formation_energy_with_fermi_level_in_mid_gap_eV": 0.22, "growth_for_these_energies": {"favours_the_defect": "most", "chemical_potentials_from_elements_at_0_K_eV": {"La": -5.47, "Sr": -4.33}, "in_equilibrium_with": ["the phases into which the crystal would decompose, in its place", "solid SrS from the Materials Project", "solid SrSnS₃ from the Materials Project", "solid La₂SnS₅ from the Materials Project", "solid SrSnS₂ (structure by analogy)"]}, "unpaired_electrons": {"+1": 0, "0": 1}}, "ground_state": {"method": "r²SCAN+rVV10", "program": "our DFT code", "energy_above_hull_meV_per_atom": 20, "magnetic_order": "none"}, "notes_on_the_results": {"notes": ["Aligned by the mean electrostatic potential, HSE06's valence-band top lies 0.39 eV below r²SCAN+rVV10's, and its conduction-band bottom 0.17 eV above r²SCAN+rVV10's, whose gap is 3.05 eV with the supercell's settings. These values leave out spin–orbit coupling, which narrows the ground state's gap by 0.02 eV. Unless it is said below, a deep level stays put while those edges move, so its depth changes by that edge's shift.", "The charges' crossing (+1/−3) lies 2.92 eV above the valence-band top.", "At a charge of +1, it has 8 S at 2.88 to 3.26 Å, where Sr had 8 S at 2.93 to 3.41 Å. At a charge of −3, it has 5 S at 2.71 to 3.07 Å, where Sr had 8 S at 2.93 to 3.41 Å (of which 3 S are now 3.35 to 3.95 Å away), and lies 0.8 Å off the site, and one S atom has moved 1.3 Å off its site. At a charge of 0 the defect has the localised electron. 32% of its orbital is on one Sn, with 50% in all on three S nearby. The Sn's 4 bonds to S, of 2.38 to 2.44 Å, lengthen by between 0.11 and 0.17 Å. The Sn moves 0.24 Å relative to those neighbours.", "At a charge of −1 it or the atoms near it can rearrange, but the best such structure that was found misses being stable by 0.00 eV where it comes nearest: it has 8 S at 2.87 to 3.59 Å and 1 Sn at 3.47 Å, where Sr had 8 S at 2.93 to 3.41 Å, and one S atom has moved 1.0 Å off its site.", "These energies put the crystal 20 meV per atom above its competing phases of other formulas, which is within the functional's error, so it is taken as level with them, which narrows the chemical potentials' range or fixes them.", "The following capture's numbers are only for information, and aren't settled, since the energy of one of its two charges isn't. At a charge of 0 the defect can capture a hole from the valence-band top, which frees 2.62 eV. The atoms then move, by 5.2 amu^½ Å in mass-weighted distance, and give 0.95 eV to phonons, so the emission peaks at 1.67 eV. Of that relaxation, 0.20 eV is the correction for the cell's size, mostly for the ions' polarisation beyond it. The motion and its forces are only those within the cell. By the forces that set off that motion, the phonons' mean energy is 27 meV, and so the Huang–Rhys factor is 36. That makes the band 0.38 eV wide at half its height in the cold, and 0.55 eV at 300 K. The two states' parabolas cross 0.73 eV up, which is the classical barrier to capture without light. Any error in HSE06's gap passes into these energies.", "At a charge of −2 and −3 at least one starting structure didn't settle, or rearranged the whole cell, and is left out. Where La has a partly filled d or f shell, its levels are less sure, since r²SCAN misplaces such a shell.", "At a charge of 0 the electron is loosely trapped. In our tests such ones came out up to 1.1 eV deeper than in HSE06, so that charge's energy and levels aren't settled. Whether a charge more negative than 0 is stable isn't known, since that turns on an energy that this method can't give.", "These numbers aren't settled, and are only for information. With the Fermi level at the valence-band top, the formation energy came out at 1.04 eV at a charge of 0, 4.07 eV at −1, 7.27 eV at −2 and 10.12 eV at −3. A localised carrier's energy is from an orbital of the distorted cell without it, and moves with its band edge from r²SCAN to HSE06. Counted from the valence-band top, the runs put the level (+1/0) at 2.62 eV and the level (0/−3) at 3.02 eV.", "With the Fermi level less than 1.58 eV above the valence-band top its energy is below zero, so it would form until it had pushed the Fermi level back."], "on_the_method": {"known_error": "Twenty donors' levels were 0.15 eV from measured ones on average, but the seven deeper than 0.1 eV were 0.4 off and the worst 1.4; formation energies were 0.5 eV off for Schottky and Frenkel pairs, nearly all in halides, and a like calculation of neutral oxygen vacancies was 0.8 eV off."}}, "run_times": {"this_property": ["Our DFT code, r²SCAN single point, 2 runs (14 atoms): 14 s (32 k-points) and 26 s (108 k-points) on 4 vCPUs (AMD EPYC).", "Our DFT code, r²SCAN single point with band energies (14 atoms, 32 k-points, bands at 55 k-points): 16 s on 16 vCPUs (AMD EPYC).", "Our DFT code, r²SCAN single point with band energies (14 atoms, 32 k-points, bands at 15 k-points): 21 s on 4 vCPUs (AMD EPYC).", "Our DFT code, HSE06 single point with band energies (14 atoms, 18 k-points, bands at 2 k-points): 54 s on 16 vCPUs (AMD EPYC).", "Our DFT code, r²SCAN single point with band energies (14 atoms, 63 k-points, bands at 4 k-points): 15 s on 4 vCPUs (AMD EPYC).", "Our DFT code, r²SCAN DFPT Γ-point phonons, permittivity and Born charges with their ground state (14 atoms, 32 k-points, further k-points of its own for the field's response): 35 s on 16 vCPUs (AMD EPYC).", "pydefect, finite-size charge corrections, 26 runs: 2 to 3 s each on 4 vCPUs (AMD EPYC), summing to 56 s.", "Its runs, timed or not, include those on the perfect crystal, and any on an element, but not those behind its hull of competing phases."]}}